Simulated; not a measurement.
{"formula": "Ti6Ru7Al16", "space_group": "Fm-3m", "property": "surface energy and work function", "of": {"face": "(1 1 1)", "terminations": ["3 Ti, with 3 Al at 0.35 Å beneath it as cut", "3 Al, with Al at 0.67 Å beneath it as cut"]}, "method": {"name": "r²SCAN on a slab", "program": "dft", "known_error": "In our r²SCAN tests on four faces of Fe and Ni, work functions were 0.25 to 1.0 eV too low, and Fe's mean surface energy matched measurement; other magnets' are untested."}, "notes": ["The surface stress is rough: in our test on one face of a metal, it went from 0.8 to 1.9 N/m with the mesh and the thickness.", "The moments are sizes, for each element's outermost atoms, however deep those lie. Each is within a sphere whose radius is about 0.4 of its atom's shortest bond, so a change in that bond at the face changes the value by that alone.", "The cut breaks 19.0 Al–Al (2.75 to 3.12 Å), 19.0 Ti–Al (2.78 to 2.91 Å), 11.1 Ru–Al (2.47 to 2.65 Å) and 9.5 Ti–Ru (3.05 to 3.06 Å) bonds per nm², for the two new faces together.", "The slab's two sides differ, so its energy and stress are their means, and any pair of numbers is in the order of the terminations.", "The slab is bare and stoichiometric. A learned potential (PET-OMat) chose its cut and starting positions, from which r²SCAN relaxed it, with its middle held. A reconstruction may have been missed, and no other thickness was tried.", "The remaining notes are on the crystal's structure and ground state.", "r²SCAN can give a metal moments that are too large, or that the real one lacks, and can choose the wrong order."], "caution": "Some of these results are doubtful; see the notes after them.", "values": {"mean_surface_energy_J_per_m2": 1.85, "work_function_eV": [3.9, 4.4], "mean_tensile_surface_stress_averaged_over_directions_N_per_m": 1.4, "outer_atoms_move_out_from_slab_middle_A": [{"Ti": {"least": -0.65, "greatest": -0.39}}, {"Al": -0.22}], "moment_within_spheres_of_topmost_atoms_μB": [{"Ti": {"least": 0.42, "greatest": 1.21}}, {"Ti": 0.79}], "their_moment_within_spheres_in_the_crystal_μB": [{"Ti": 0.56}, {"Ti": 0.56}]}, "structure": {"cell": {"a": 12.073}, "sites": [["Ti", "24e", 0.2905, 0, 0], ["Ru", "4a", 0, 0, 0], ["Ru", "24d", 0, 0.25, 0.25], ["Al", "32f", 0.12, 0.12, 0.12], ["Al", "32f", 0.3414, 0.3414, 0.3414]], "relaxed_in": "r²SCAN", "starting_structure": "a calculated one from the Materials Project", "slab": {"atoms": 116, "thickness_A": 13.9, "surface_cell": {"a": 8.55, "b": 14.77, "gamma": 90.0}}}, "ground_state": {"method": "r²SCAN", "program": "dft", "energy_above_hull_meV_per_atom": 97, "magnetic_order": "antiferromagnetic", "kind_of_order_is_decided_in_this_method": false}, "notes_on_the_results": {"notes": ["Those differ slightly, which adds to the error of any difference between the runs, and can by itself fail a check.", "Relaxing moves Ti atoms by up to 1.0 Å, so the values are of a face that has rearranged, and may no longer end as it was cut.", "The slab was started in the crystal's magnetic order, and no other was tried, but the spins of some Ti atoms near a face turned over.", "Another cut of this face gives 1.88 J/m², as the mean of its two sides.", "The remaining notes are on the crystal's structure and ground state.", "The magnetic order is undecided, since the lowest states are too close to rank with confidence.", "In its magnetic order, a distortion strains the crystal by up to 0.2% and shifts atoms by up to 0.01 Å, which is averaged out in the structure that is given."]}, "run_times": {"this_property": ["The learned potential PET-OMat, first guess at the structure, which DFT may not use (58 atoms): 12 s on 4 vCPUs (AMD EPYC).", "The learned potential PET-OMat, screening and relaxations of candidate slabs, 5 runs: from 9 s (at most 96 atoms) to 7.4 min (at most 175 atoms, 6 faces) on 16 vCPUs (AMD EPYC), summing to 14 min.", "r²SCAN relaxation in a fixed cell, 4 runs (spin-polarised, cell with vacuum): from 4.1 min (58 atoms, 25 k-points, 6 steps) to 29 min (116 atoms, 15 k-points, 17 steps) on 16 vCPUs (AMD EPYC), summing to 60 min.", "r²SCAN single point, 8 runs (spin-polarised): from 1.8 min (58 atoms, 294 k-points) to 14 min (116 atoms, 35 k-points, cell with vacuum) on 16 vCPUs (AMD EPYC), summing to 44 min.", "r²SCAN relaxation in a fixed cell (58 atoms, 25 k-points, spin-polarised, cell with vacuum, 4 steps): 36 min on 16 vCPUs (Intel Xeon).", "Together these used 41 vCPU-hours.", "These runs were for 5 cuts of its faces together."]}}